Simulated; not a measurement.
{"formula": "SrSbF5", "space_group": "Pbcm", "property": "lattice thermal conductivity", "of": {"temperature_K": 600}, "method": {"name": "the phonons' Boltzmann equation with three-phonon, four-phonon and isotope scattering, and wave-like tunnelling between branches, on forces from r²SCAN", "program": "The DFT code, phono3py 4.13 and FourPhonon 1.3, with our own scripts for the force constants", "known_error": "In our tests near 300 K, some in PBEsol, crystals that were too anharmonic for this method or had imaginary modes came out at 0.3 to 4 times the measured value."}, "notes": ["An element's sites are numbered in the order in which the structure lists them.", "Wavevectors q are in the reciprocal axes of the conventional cell.", "The values leave out spin–orbit coupling.", "The remaining notes are on the crystal's structure and ground state.", "The gap of a halide in r²SCAN is typically 25 to 35% too narrow, by our tests."], "caution": "Some of these results are doubtful; see the notes after them.", "structure": {"cell": {"a": 4.403, "b": 8.801, "c": 11.179}, "sites": [["Sr", "4c", 0.013, 0.25, 0], ["Sb", "4d", 0.3922, 0.0541, 0.25], ["F", "4d", 0.0764, 0.2146, 0.25], ["F", "8e", 0.0897, 0.5117, 0.6129], ["F", "8e", 0.4743, 0.703, 0.1119]], "relaxed_in": "r²SCAN", "starting_structure": "a measured one from the Crystallography Open Database"}, "values": {"conductivity_W_per_m_K": null}, "ground_state": {"method": "r²SCAN", "program": "dft", "energy_above_hull_meV_per_atom": 0, "magnetic_order": "none"}, "notes_on_the_results": {"notes": ["The conductivity isn't settled, since at 600 K the calculated widths of its phonons are on average 18.8% of their frequencies, counting none as over 100%, and we trust this perturbation theory only up to 8%. Without four-phonon scattering, whose calculated rates are unsure once they are so high, the mean width would be 11.9%. The fitted force constants give no imaginary phonon.", "The solution itself came to 0.79 W/(m K), as a mean over directions. That and the figures below may be far off, and count as no values. In our tests, crystals that were too anharmonic mostly came out at 0.4 to 0.9 times their measured conductivities, but CuI at 4 times. The force constants were fitted to the forces in 50 randomly displaced supercells, with Born charges found by perturbation theory with r²SCAN.", "By direction, the solution came to 0.67 W/(m K) along a, 0.69 along b and 1.01 along c.", "The heat capacity is 2.59 MJ/(m³ K). In displacements as large as classical thermal motion's, the cubic forces are 28% of the harmonic ones. The strongest bonds set that figure, which says little of a loosely held atom. Over all the modes, most of which carry little heat, the phonons' widths are on average 18.8% of their frequencies, and would be 11.9% without four-phonon scattering. Four-phonon collisions make 27% of the scattering of those that carry the heat.", "Half of the heat is carried by phonons below 38 cm⁻¹, and nine tenths below 308, in a spectrum that reaches 552. Half is carried by free paths of over 1.7 nm, in modes that hold 0.82% of the heat capacity. Half is carried by phonons that are faster than 1.7 km/s, and half by those that live longer than 1.1 ps. These medians follow whichever modes still carry the heat, so more scattering can raise them.", "By frequency, in steps of 50 cm⁻¹ from zero, the shares of the heat are 57, 15, 7, 5, 3, 2, 3, 3 and 3%, with 2% above 450. By branch, counted from the lowest at each wavevector, the first 6 carry 21, 18, 15, 2, 2 and 2%, and the other 78 together 40%.", "These are the 8 modes with the largest shares of the heat on this mesh of 275 wavevectors, each with its number of equivalent wavevectors, its frequency, speed and lifetime, and their joint share: branch 3 at q = (0, 1/5, 0), ×2, 27 cm⁻¹, 3.2 km/s, 5.0 ps, 3.3%; branch 3 at q = (1/11, 0, 0), ×2, 26 cm⁻¹, 3.5 km/s, 4.1 ps, 2.8%; branch 2 at q = (0, 0, 1/5), ×2, 17 cm⁻¹, 2.7 km/s, 8.5 ps, 2.8%; branch 3 at q = (0, 0, 1/5), ×2, 22 cm⁻¹, 3.2 km/s, 5.8 ps, 2.8%; branch 1 at q = (1/11, 1/5, 1/5), ×8, 22 cm⁻¹, 2.0 km/s, 3.3 ps, 2.4%; branch 1 at q = (1/11, 0, 0), ×2, 12 cm⁻¹, 1.7 km/s, 14 ps, 2.4%; branch 2 at q = (0, 1/5, 0), ×2, 20 cm⁻¹, 2.6 km/s, 5.3 ps, 2.3%; branch 2 at q = (1/11, 1/5, 0), ×4, 26 cm⁻¹, 2.4 km/s, 3.2 ps, 2.0%. The modes nearest Γ also stand for the longer waves that the mesh misses, so their shares, and those of the lowest frequencies, depend on the mesh. The four-phonon rates are sampled at random, so the lifetime and share of a mode that is scattered mostly that way can be far off.", "It would be 13% higher without four-phonon scattering, the same with one isotope of each element, and the same by relaxation times, which treat every collision as resisting the flow. Tunnelling between modes gives 71% of it, or 0.57 W/(m K), which is left out of the shares of the heat above. Our own correction for the longest sound waves, which phono3py's mesh samples poorly, gives 4% of the conductivity. In grains of 100 nm, whose walls scatter every phonon, it is 0.78 W/(m K), or 99% as much. Of the heat in those grains, tunnelling aside, half is carried below 42 cm⁻¹ and nine tenths below 324, and the lowest three branches carry 52%. With the bulk crystal's tunnelling, the conductivity within such a grain is 0.66 W/(m K) along a, 0.68 along b and 1.00 along c. Tunnelling isn't calculated again for the mean values without four-phonon scattering, with one isotope of each element and in grains, but is held at 0.57 W/(m K).", "By the fitted force constants, the lowest optical mode at Γ is 42 cm⁻¹, with 38% of its kinetic energy on F (26% on F3), 35% on Sb and 27% on Sr; and the lowest mode of the waves that double the cell, at q = (0, 1/2, 0), is 29 cm⁻¹, moving the atoms mostly along a, with 38% of its kinetic energy on Sb, 31% on F (14% on F3) and 30% on Sr. Under 40 cm⁻¹ the fit can be off by tens of cm⁻¹, and can hide a weak instability.", "At 600 K its phonons are strongly damped. Heat then also shifts their frequencies, which is left out, and can change the value by a third or more.", "A separate calculation of its harmonic spectrum, by frozen waves, found no imaginary mode at its own wavevectors.", "The remaining notes are on the crystal's structure and ground state.", "Learned potentials relaxed some other structures of this formula and put them higher, and DFT didn't calculate them, so one may still be lower."]}, "run_times": {"this_property": ["Drawing of randomly displaced supercells: 3 s on 4 vCPUs (Intel Xeon).", "r²SCAN single point, 50 runs: from 9 s (84 atoms, 4 k-points) to 34 s (140 atoms, 4 k-points) on 16 vCPUs (AMD EPYC), summing to 15 min.", "r²SCAN single point, 4 runs (84 atoms, 2 k-points): 21 s each on 4 vCPUs (AMD EPYC), summing to 84 s.", "r²SCAN DFPT permittivity and Born charges with their ground state (28 atoms, 24 k-points, further k-points of its own for the field's response): 21 s on 16 vCPUs (AMD EPYC).", "phono3py and FourPhonon, phonon Boltzmann transport with three-phonon scattering and randomly sampled four-phonon processes, after a fit of force constants to given forces (28 atoms, 275 three-phonon q-points): 4.9 min on 16 vCPUs (AMD EPYC).", "Together these used 5.5 vCPU-hours."]}}